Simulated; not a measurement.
{"material": "amorphous Si₅₇B₄₃ oxide", "nominal_atomic_percent": {"B": 15.44, "O": 64.09, "Si": 20.47}, "how_its_cells_were_made": "The learned potential PET-MAD-S 1.6 cooled 6 melts of about 103 atoms (starting temperature 4400 to 4500 K) at 120 K/ps, with its pressure corrected to DFT's, to 45% of their starting temperature, and then to 300 K in a few ps. VASP, in r²SCAN+rVV10 without spin, then relaxed each glass's atoms and volume at 0 K. Springs kept the hot anions from pairing. So fast a quench leaves more disorder than a real glass has, and the composition may really crystallise or unmix.", "caution": "Some of these results are doubtful; see the notes after them.", "cells": 6, "density": {"method": "The volume that VASP's r²SCAN+rVV10 gave after the learned potential's quench.", "known_error": "It was 4% from the measured density (root mean square) in 45 oxide glasses and dense films.", "caution": "Some of these results are doubtful; see the notes after them.", "g_per_cm3": 2.03, "notes_on_the_results": {"caution": ["In cell 6, 12% of the volume lies over 2.2 Å from any atom, where silica's cells have under 10%. Such holes can put the density, the conductivity and the dielectric constants far under a dense film's."]}}, "thermal_conductivity": {"method": "Calculated by the harmonic theory of Allen and Feldman, in r²SCAN+rVV10 without spin, by our plane-wave PAW DFT code. That relaxed each cell's atoms again at its volume, to 0.003 eV/Å, and found its force constants by perturbation theory, at 500 eV and Γ. They were interpolated to 4×4×4 wavevectors, with the long-ranged forces of the Born charges. A mode's diffusivity sums its couplings to the others by the heat flux, and we gave that sum's delta function a Gaussian's standard deviation of 1.6 to 1.7 meV, which is four spacings of the lower half of the modes. The modes have Bose–Einstein statistics, and the structure is frozen at every temperature. Anharmonicity, the long free paths of sound waves, any electrons' heat and a film's interfaces are left out.", "known_error": "It usually reads low, and it failed its check on films. For about 55 bulk oxide glasses at room temperature, it gave a median 0.8 of the measured value, and 0.65 to 1.1 for eight in ten. About a quarter of those were measured as diffusivities, which we multiplied by our own heat capacities. For 19 oxide and nitride films the median was 0.8 too, but that range was 0.5 to 1.6, and it predicted the changes between one laboratory's films no better than assuming none. In–Zn and In–Ga–Zn oxides read 0.45 to 0.75, and no oxide of Hf or Zr could be checked. Other temperatures are nearly unchecked, and the cold values can be much lower still, as Si₃N₄'s was at 100 K.", "numerical_tests": "In tests on three to fourteen oxide cells each, other k-points, a higher cutoff or HSE06 moved the value at 300 K by under 2%. Twice the atoms moved Al₂O₃'s by 2%, and SiO₂'s by −1 ± 8%. VASP's force constants, with our own sum, agreed within 3% in two cells.", "cautions": ["Some of these results are doubtful; see the notes after them."], "at_300_k_w_per_m_k": 0.737, "its_standard_error_over_the_cells": 0.03, "by_cell_at_300_k_w_per_m_k": {"1": 0.831, "2": 0.754, "3": 0.84, "4": 0.674, "5": 0.671, "6": 0.651}, "thermal_diffusivity_at_300_k_mm2_per_s": 0.462, "by_temperature_w_per_m_k": {"100 K": 0.372, "150 K": 0.507, "200 K": 0.605, "250 K": 0.679, "300 K": 0.737, "400 K": 0.821, "500 K": 0.878, "600 K": 0.917}, "notes_on_the_results": {"cautions": ["In cells 2 and 5, some interpolated modes away from Γ are imaginary, and are left out."]}}, "minimum_thermal_conductivity": {"method": "Cahill and Pohl's formula, for comparison, with the speeds of sound from Voigt's averages of VASP's r²SCAN+rVV10 elastic constants. For those a learned potential proposed how the ions follow a strain.", "known_error": "For about 75 oxides and nitrides, the value at 300 K was a median 1.0 times the measured one, and 0.7 to 1.6 for eight in ten. Such cells' Young's moduli average about a fifth under the measured ones, so the speeds are probably a tenth low.", "longitudinal_and_transverse_speeds_km_per_s": [5.0, 2.95], "at_300_k_w_per_m_k": 0.92, "at_high_temperature_w_per_m_k": 1.0}, "thermodynamics": {"method": "Our harmonic sums over the same r²SCAN+rVV10 modes of our DFT code, at constant volume.", "known_error": "They weren't checked against measurements. They leave out anharmonicity, expansion, the glass transition and the configurational entropy.", "heat_capacity_j_per_g_k": {"100 K": 0.293, "150 K": 0.442, "200 K": 0.572, "250 K": 0.686, "300 K": 0.784, "400 K": 0.941, "500 K": 1.05, "600 K": 1.14}, "vibrational_entropy_at_300_k_j_per_k_and_mole_of_atoms": 13.9, "zero_point_energy_mev_per_atom": 115.0}, "vibrations": {"method": "Our sums over the same harmonic r²SCAN+rVV10 modes and Allen–Feldman diffusivities of our DFT code, with the cells pooled. A participation ratio is 1 where all atoms share a mode's energy equally.", "known_error": "They weren't checked against measurements. In four cells of various glasses, VASP's wavenumbers agreed within about 5 cm⁻¹ (root mean square). So small a cell describes the lowest band poorly, and overstates a localised mode's participation ratio.", "columns": ["per cent of the modes", "their mean diffusivity in mm²/s", "per cent of the conductivity at 300 K", "their mean participation ratio at Γ", "per cent of the infrared intensity at Γ, by the Born charges of every cell"], "by_wavenumber_per_cm": {"0 to 100": [7.7, 0.748, 22.3, 0.43, 0.0], "100 to 200": [10.5, 0.618, 24.2, 0.43, 0.1], "200 to 300": [9.6, 0.534, 17.9, 0.42, 0.4], "300 to 400": [10.7, 0.435, 14.4, 0.44, 2.2], "400 to 500": [9.8, 0.331, 8.8, 0.41, 5.2], "500 to 600": [6.0, 0.237, 3.2, 0.33, 3.3], "600 to 700": [7.6, 0.251, 3.5, 0.24, 3.5], "700 to 800": [5.6, 0.311, 2.6, 0.29, 2.6], "800 to 900": [4.6, 0.168, 0.9, 0.22, 4.0], "900 to 1000": [5.3, 0.112, 0.5, 0.18, 7.7], "1000 to 1100": [5.1, 0.135, 0.4, 0.12, 17.2], "1100 to 1200": [6.1, 0.189, 0.6, 0.15, 15.1], "1200 to 1300": [2.3, 0.079, 0.1, 0.07, 7.0], "1300 to 1400": [5.2, 0.283, 0.4, 0.14, 22.7], "1400 to 1500": [3.5, 0.349, 0.2, 0.13, 8.1], "1500 to 1600": [0.3, 0.169, 0.0, 0.06, 0.5], "1600 to 1700": [0.1, 0.001, 0.0, 0.03, 0.0], "2000 to 2100": [0.1, 0.014, 0.0, 0.02, 0.3]}}, "dielectric_response": {"method": "Perturbation theory in r²SCAN+rVV10 by our DFT code, on a shifted 2×2×2 mesh, with the ions' part from the harmonic modes at Γ. One soft mode can dominate that part in a cell, so these are medians over every cell.", "known_error": "These weren't themselves checked against measurements. In 356 oxide cells both constants were a median 2% above those of a method in VASP, whose static constant erred by about 25% against measured oxides. That one was 1.6 to 1.8 times too high for five of nine films with much La or Zr, and only 0.4 to 0.6 of the four highest measured constants, those of Nb₂O₅, SrTa₂O₆, LaLuO₃ and a bismuth borate.", "electronic_dielectric_constant": 2.1, "static_dielectric_constant": 3.57, "mean_born_charges_e": {"B": 2.2, "O": -1.56, "Si": 3.22}}, "notes_on_the_results": {"caution": ["In these cells, as last relaxed in r²SCAN+rVV10 by our DFT code, boron has only two neighbours within 2 Å at 2 of 96 sites. The learned potential's fast quench often leaves such atoms, which a real glass needn't have. In r²SCAN+rVV10, cells with them typically have a harmonic mode at 1,800 to 2,100 cm⁻¹, which cells without them lack."]}, "run_times": ["r²SCAN+rVV10 relaxation, perturbation theory with a field and Allen–Feldman sums in our DFT code, 6 runs (103 atoms): 393 to 758 s each on 16 vCPUs (AMD EPYC)."]}